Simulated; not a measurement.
{"formula": "CaCrO3", "space_group": "C2/c", "property": "Bader charges", "method": {"name": "r²SCAN+U (U = 1 eV on Cr), with Bader's analysis of the density", "program": "our DFT code", "known_error": "In our tests on over 100 crystals, our DFT code's and VASP's mean charges of an element differed by 0.01 e in the median, and by about 0.3 e at most, in perchlorates, where our DFT code's match a calculation with all the electrons."}, "notes": ["Sites are numbered by element in the order of the structure's list, and are given only where an element's atoms differ by 0.05 e or more.", "A Bader charge is not an oxidation state: in a salt it's usually smaller, and in an alloy it also counts how the atoms share the space.", "Our own script averages the atoms' charges, and gives any maximum of the density on a bond between two like atoms of a non-metal or metalloid to those atoms.", "The remaining notes are on the crystal's structure and ground state.", "r²SCAN+U can choose the wrong magnetic order, or give one to a crystal that really has none.", "With a U, an order of the d orbitals can distort a crystal far more than it really does."], "caution": "The crystal's structure or ground state is in some doubt; see the notes after the results.", "structure": {"cell": {"a": 9.036, "b": 5.354, "c": 5.335, "beta": 125.67}, "sites": [["Ca", "4e", 0, 0.2414, 0.25], ["Cr", "4c", 0.25, 0.25, 0], ["O", "4e", 0, 0.6779, 0.25], ["O", "8f", 0.2105, 0.0032, 0.6979]], "relaxed_in": "r²SCAN+U (U = 1 eV on Cr)", "starting_structure": "a calculated one from the Open Quantum Materials Database"}, "values": {"mean_charges_e": {"Ca": 1.61, "Cr": 2.09, "O": -1.23}, "charges_of_unlike_sites_e": {"O1": -1.2, "O2": -1.25}, "mean_basin_volumes_Å3": {"Ca": 11.1, "Cr": 6.6, "O": 11.6}}, "ground_state": {"method": "r²SCAN+U", "program": "our DFT code", "energy_above_hull_meV_per_atom": 56, "magnetic_order": "antiferromagnetic"}, "notes_on_the_results": {"notes": ["The remaining notes are on the crystal's structure and ground state.", "The crystal's relaxation began in space group R-3c with 10 atoms in the primitive cell, and didn't keep that symmetry.", "Another structure of this formula, one from the Materials Project in space group Pnma, lies 11 meV per atom below the crystal.", "In our tests on oxides of tetravalent or pentavalent Cr, so narrow a gap in r²SCAN with a U was typically a quarter of HSE06's. So it may be several times too narrow, though the only one that we could set against measurement was too wide."]}, "run_times": {"this_property": ["Our DFT code, r²SCAN+U single point with Bader charges (20 atoms, 192 k-points, spin-polarised): 27 s on 16 vCPUs (AMD EPYC)."]}}